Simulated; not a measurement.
{"formula": "MgF2", "space_group": "P4_2/mnm", "property": "a dopant's or impurity's charge states, levels and formation energy", "of": {"defect": "Si on Mg's site"}, "series": ["Guests on Mg's site in MgF2 (P4_2/mnm)", "Si on Mg's site in different crystals"], "results": {"r²SCAN": {"method": {"name": "r²SCAN supercell at one k-point, searched from several starting structures in PBEsol, corrected for its size, and set against HSE06's band edges, with the energies of the states that are stable or nearly so from a larger supercell of 192 atoms", "program": "VASP 6.6.1 for the supercells and the alignment of the band edges, and our DFT code for the host's permittivities, gap in HSE06 and competing phases, with our own scripts for the search, the relaxations and the size correction", "known_error": "As it's run here, against 16 measured levels of s and p elements on a site (12 in Si or Ge), this method was 0.09 eV off on average, or 7% of the gap (34% at worst), where guessing mid-gap is 31% off. That passed our mark. It gave no value for 2 more. The tests of the method as it's run here weren't blind: the calculation, and our rules for which values count, were refined after results on those cases had been seen, though nothing was fitted to them. Formation energies were checked only for 8 interstitial 3d metals in Si, and were 0.43 eV (16%) from measured ones on average, and mostly too low.", "formation_energies": "They are VASP's, all lowered by 0.38 eV, which is our DFT code's difference from it on single points at a charge of +2, each with its own elements. That is because VASP's PAW files here are lighter. At a charge of 0 the shifted energy still lies about 0.34 eV below our DFT code's. The codes' difference can change with the guest's valence and bonds, so at another charge most of that shift may not apply."}, "values": {"host_band_gap_in_HSE06_eV": 9.47, "stable_charges": [2, 0], "further_charges_may_be_stable": true, "transition_levels": [{"charges": "+2/0", "above_valence_band_eV": 6.53, "below_conduction_band_eV": 2.93}], "formation_energy_with_fermi_level_at_valence_band_top_eV": {"+2": -9.19, "+1": -2.17, "0": 3.88}, "formation_energy_with_fermi_level_in_mid_gap_eV": 0.28, "growth_for_these_energies": {"favours_the_defect": "most", "chemical_potentials_from_elements_at_0_K_eV": {"Si": 0.0, "Mg": -2.82}, "in_equilibrium_with": ["elemental Si", "solid MgSiF₆ (structure by analogy)"]}}, "bader_charges": {"method": "Bader's partition of r²SCAN's density in our DFT code, on VASP's structures and spins, in units of e. They are usually much smaller than formal charges.", "by_the_cell's_charge": {"+2": {"guest": 3.43, "atom_that_it_replaces": 1.8, "nearest_neighbours": [{"element": "F", "count": 6, "mean_charge": -0.88, "in_the_perfect_crystal": -0.9}]}, "0": {"guest": 1.7, "atom_that_it_replaces": 1.8, "nearest_neighbours": [{"element": "F", "count": 6, "mean_charge": -0.88, "in_the_perfect_crystal": -0.9}]}}}, "second_code": {"method": "Our DFT code repeated the stable states in r²SCAN as single points on VASP's structures and spins, with its own PAW files and its own energies of the elements. It then searched each for a lower electronic state, with the spin free and the atoms held. The structures, the band edges, any change in a larger supercell and any hydrogen-like estimate are taken from the first calculation, so those aren't checked.", "levels_above_valence_band": {"(+2/0)": {"VASP_eV": 6.53, "dft_eV": 6.71, "difference_as_percent_of_the_gap": 1.8}}, "formation_energy_from_the_elements_in_mid_gap": {"dft_eV": 3.1, "difference_as_percent": -10.9}, "search_by_charge": {"+2": "It found no state more than 0.05 eV lower.", "0": "It found no state more than 0.05 eV lower."}}, "g0w0": {"method": "Our DFT code ran G₀W₀ from r²SCAN, without spin–orbit coupling, on the host's own cell, with a k-mesh of 5×3×3, and on the defect's closed shells, with the supercell's 78 sites and one k-point. A closed shell's quasiparticle gives the level with the atoms held, and our own code corrects that for the cell's size, taking its charge as a point. VASP's energy of the relaxation that follows is added where an electron leaves, and subtracted where one arrives. A level that takes several electrons at once is the mean of its steps. These levels weren't converged in the cell's size or checked against measurements, and a d or f level can depend strongly on the functional from which G₀W₀ starts.", "host's_gap_eV": 12.54, "levels": {"(+2/0)": {"r²SCAN's_level_as_percent_of_HSE06's_gap": 69, "G₀W₀'s_level_above_its_valence_band_eV": 8.51, "as_percent_of_its_gap": 68, "steps": [{"from_charge": 2, "to_charge": 1, "G₀W₀'s_level_with_the_atoms_held_eV": 11.34, "r²SCAN's_relaxation_energy_eV": 1.81, "change_in_a_larger_supercell_eV": -0.11}, {"from_charge": 0, "to_charge": 1, "G₀W₀'s_level_with_the_atoms_held_eV": 4.54, "r²SCAN's_relaxation_energy_eV": 3.1, "change_in_a_larger_supercell_eV": -0.03}]}}}}, "HSE06": {"method": {"name": "HSE06 supercell at one k-point, with the atoms relaxed from where r²SCAN left them after a search in PBEsol, and corrected for its size, with r²SCAN's changes of energy in a larger supercell of 192 atoms", "program": "Our DFT code, after the semilocal runs in VASP 6.6.1, with our own scripts for the search, the relaxations and the size correction", "known_error": "As it's run here, against 18 measured levels of s and p elements on a site (13 in Si or Ge), this method was 0.08 eV off on average, or 9% of the gap (36% at worst), and mostly too high, where guessing mid-gap is 32% off. That passed our mark. The tests of the method as it's run here weren't blind: the calculation, and our rules for which values count, were refined after results on those cases had been seen, though nothing was fitted to them."}, "values": {"host_band_gap_eV": 9.47, "stable_charges": [2, 0], "further_charges_may_be_stable": true, "transition_levels": [{"charges": "+2/0", "above_valence_band_eV": 6.69, "below_conduction_band_eV": 2.77}]}}, "DD-RSH-CAM": {"method": {"name": "DD-RSH-CAM supercell at one k-point, with the atoms relaxed from where r²SCAN left them after a search in PBEsol, and corrected for its size, with r²SCAN's changes of energy in a larger supercell of 192 atoms", "program": "Our DFT code, after the semilocal runs in VASP 6.6.1, with our own scripts for the search, the relaxations and the size correction", "known_error": "As it's run here, against 16 measured levels of s and p elements on a site (13 in Si or Ge), this method was 0.10 eV off on average, or 10% of the gap (42% at worst), and mostly too high, where guessing mid-gap is 31% off. That passed our mark. It gave no value for 2 more. The tests of the method as it's run here weren't blind: the calculation, and our rules for which values count, were refined after results on those cases had been seen, though nothing was fitted to them."}, "values": {"host_band_gap_eV": 14.21, "stable_charges": [2, 0], "further_charges_may_be_stable": true, "transition_levels": [{"charges": "+2/0", "above_valence_band_eV": 10.46, "below_conduction_band_eV": 3.76}]}}}, "formation_energy_from_the_elements_in_mid_gap": {"about": "The guest comes from its element at 0 K, and any atom that it replaces returns to its own, so no compound limits their chemical potentials. The Fermi level is in the middle of HSE06's gap, and each method has its own lowest charge there. The elements have r²SCAN's structures and magnetic orders in each method, but for weak moments and moves worth under 0.05 eV, and any change that r²SCAN found in a larger supercell is added in each. Unless it's noted otherwise, the r²SCAN and rev-vdW-DF2 values are VASP's, shifted by our DFT code's difference from it on single points in r²SCAN. The HSE06 value comes from the same code and supercells as its levels, with no dispersion forces. The rev-vdW-DF2 value comes from single points in VASP on r²SCAN's structures and spins, at each charge within 0.5 eV of the lowest in r²SCAN. HSE06's and rev-vdW-DF2's formation energies haven't been checked against measurements. The shift of VASP's values is 0.38 eV downwards.", "r²SCAN": {"program": "VASP, shifted towards our DFT code", "charge": 2, "energy_eV": 3.1}, "HSE06": {"program": "our DFT code", "charge": 2, "energy_eV": 2.82, "by_charge_with_fermi_level_at_valence_band_top_eV": {"+2": -6.64, "0": 6.74}}, "rev-vdW-DF2": {"program": "VASP, shifted towards our DFT code", "charge": 2, "energy_eV": 3.11}, "agreement": {"on_the_sign": "they agree", "spread_eV": 0.29, "spread_as_percent_of_the_mean_size": 10}}, "explaining_quantities": {"about": "These are for the first supercell, and the charges that came out stable, except those whose energy is only an estimate. Each functional relaxes from the last one's structure, and stops once it's predicted to gain under 8 meV more (16 in r²SCAN, after its first step), so distances may be a few hundredths of an Å off its own minimum, or still the last one's. One k-point can split bonds that should be equal, by as much as 6% for a soft centre in a narrow gap, and so a splitting of that size doesn't show a real distortion. A guest's move off its site may be false too. Orbitals are Kohn–Sham ones at the supercell's one k-point, which misses the band edges, and count from that functional's own valence-band top with no correction for the cell's charge, so they aren't transition levels. The nearest atoms needn't all be bonded.", "host_band_edges_on_r²SCAN's_structure_with_the_mean_potentials_aligned": {"r²SCAN": {"valence_band_top_eV": 0.0, "conduction_band_bottom_eV": 8.05}, "HSE06": {"valence_band_top_eV": -1.13, "conduction_band_bottom_eV": 8.34}}, "host_static_permittivity_in_r²SCAN_principal_values": [4.6, 5.4, 5.4], "r²SCAN": {"moments_and_shares": "within VASP's atomic spheres", "nearest_atoms_of_the_replaced_atom_Å": {"F": [1.98, 1.98, 1.99, 1.99, 1.99, 1.99]}, "by_charge": {"+2": {"nearest_atoms_Å": {"F": [1.7, 1.71, 1.71, 1.71, 1.71, 1.71]}, "guest_off_its_site_Å": 0.02, "largest_move_of_a_host_atom_Å": 0.31, "the_cell's_moment_μB": 0, "highest_filled_orbital": {"eV": -0.21, "percent_on_the_guest": 0}, "lowest_empty_orbital": {"eV": 8.14, "percent_on_the_guest": 14}}, "0": {"nearest_atoms_Å": {"F": [2.08, 2.12, 2.13, 2.14, 2.22, 2.23]}, "guest_off_its_site_Å": 0.04, "largest_move_of_a_host_atom_Å": 0.28, "the_cell's_moment_μB": 0, "highest_filled_orbital": {"eV": 3.57, "percent_on_the_guest": 43}, "lowest_empty_orbital": {"eV": 8.2, "percent_on_the_guest": 60}}}}, "HSE06": {"moments_and_shares": "Hirshfeld's and Voronoi's, in our DFT code", "nearest_atoms_of_the_replaced_atom_Å": {"F": [1.98, 1.98, 1.99, 1.99, 1.99, 1.99]}, "by_charge": {"+2": {"nearest_atoms_Å": {"F": [1.7, 1.7, 1.7, 1.7, 1.7, 1.7]}, "guest_off_its_site_Å": 0.0, "largest_move_of_a_host_atom_Å": 0.31, "the_cell's_moment_μB": 0, "highest_filled_orbital": {"eV": -0.21, "percent_on_the_guest": 0}, "lowest_empty_orbital": {"eV": 9.65, "percent_on_the_guest": 4}}, "0": {"nearest_atoms_Å": {"F": [2.06, 2.09, 2.09, 2.1, 2.2, 2.2]}, "guest_off_its_site_Å": 0.03, "largest_move_of_a_host_atom_Å": 0.24, "the_cell's_moment_μB": 0, "highest_filled_orbital": {"eV": 4.45, "percent_on_the_guest": 45}, "lowest_empty_orbital": {"eV": 10.01, "percent_on_the_guest": 31}}}}, "DD-RSH-CAM": {"moments_and_shares": "Hirshfeld's and Voronoi's, in our DFT code", "nearest_atoms_of_the_replaced_atom_Å": {"F": [1.99, 1.99, 1.99, 1.99, 1.99, 1.99]}, "by_charge": {"+2": {"nearest_atoms_Å": {"F": [1.68, 1.68, 1.68, 1.68, 1.68, 1.68]}, "guest_off_its_site_Å": 0.0, "largest_move_of_a_host_atom_Å": 0.33, "the_cell's_moment_μB": 0, "highest_filled_orbital": {"eV": -0.2, "percent_on_the_guest": 0}, "lowest_empty_orbital": {"eV": 14.48, "percent_on_the_guest": 2}}, "0": {"nearest_atoms_Å": {"F": [2.08, 2.09, 2.1, 2.12, 2.23, 2.24]}, "guest_off_its_site_Å": 0.02, "largest_move_of_a_host_atom_Å": 0.27, "the_cell's_moment_μB": 0, "highest_filled_orbital": {"eV": 5.58, "percent_on_the_guest": 50}, "lowest_empty_orbital": {"eV": 14.51, "percent_on_the_guest": 43}}}}}, "structure": {"host": {"relaxed_in": "r²SCAN", "relaxed_by": "our DFT code", "cell": {"a": 4.619, "c": 3.045}, "sites": [["Mg", "2a", 0, 0, 0], ["F", "4f", 0.303, 0.303, 0]], "starting_structure": "a measured one from the Crystallography Open Database"}, "defect_in_r²SCAN": {"supercell_vectors_Å": [[9.239, 0.0, -3.045], [0.0, 4.619, -9.134], [4.619, 9.239, 0.0]], "the_16_nearest_atoms_from_the_guest_by_charge_Å": {"+2": [["F", -0.81, 0.82, -1.25], ["F", -0.8, 0.82, 1.26], ["F", -1.2, -1.22, 0.01], ["F", 0.84, -0.82, -1.24], ["F", 0.84, -0.82, 1.25], ["F", 1.22, 1.2, 0.0], ["Mg", 0.01, 0.0, -3.13], ["Mg", 0.01, -0.01, 3.14], ["F", -1.39, 3.21, 0.01], ["F", -3.21, 1.41, 0.01], ["F", 1.41, -3.22, 0.0], ["F", 3.24, -1.41, -0.01], ["F", -1.36, -1.38, -2.99], ["F", 1.39, 1.36, 3.0], ["F", 1.4, 1.37, -3.0], ["F", -1.37, -1.38, 3.01]], "0": [["F", 1.42, 1.53, 0.0], ["F", -1.57, -1.43, 0.0], ["F", -0.97, 0.96, 1.64], ["F", -0.96, 0.97, -1.64], ["F", 0.95, -0.94, 1.78], ["F", 0.96, -0.94, -1.78], ["Mg", -0.04, 0.03, 3.12], ["Mg", -0.03, 0.03, -3.13], ["F", 1.36, -3.17, 0.0], ["F", 3.17, -1.37, 0.0], ["F", -1.43, 3.22, 0.0], ["F", -3.24, 1.41, 0.0], ["Mg", 2.31, -2.31, 1.54], ["Mg", 2.31, -2.31, -1.55], ["F", 1.36, 1.44, 3.05], ["F", 1.37, 1.44, -3.06]]}}}, "notes": {"on all the methods": ["Charges from +2 to 0 were calculated, in a supercell of 78 atoms whose images lie 9.7 Å apart. There, at one mean-value k-point, away from Γ, VASP relaxed 24 defect structures with PBEsol, and then, with r²SCAN, the best at each charge that the defect held. A relaxation stops, often at its first step in the second functional, once it is predicted to gain under 4 meV more in the first or 8 meV in the second (16 after its first step), and that gain is counted. One that runs out of steps may have up to 50 meV left. The size correction (after Kumagai and Oba) uses a static permittivity of 4.6 to 5.4 by axis. Of the structures in PBEsol, 8 began from random distortions, at charges of +2 and 0. Where PBEsol left other forms near the best there, the lowest few were relaxed in r²SCAN too. Last, five in PBEsol began from the best structure of a nearby charge. That stage found no clearly lower state that is counted.", "No run was made at a negative charge, since the search stops where PBEsol shows no level of the defect's own for more electrons, so such a state isn't ruled out.", "Only the nearest neighbours are listed, so longer bonds may be left out.", "Every value leaves out spin–orbit coupling, which in r²SCAN hardly changes the host's gap.", "The host was relaxed with its symmetry kept. On a coarser k-mesh that both codes took, VASP's gap with the supercell's PAW files differs from our DFT code's in HSE06 by −0.035 eV (−0.4%), and in DD-RSH-CAM by −0.087 eV (−0.6%). The conduction-band bottom is set by our DFT code's gap, so depths below it from VASP's cells would change by as much against VASP's own.", "DD-RSH-CAM's share of exact exchange comes from the electronic permittivity in r²SCAN, and wasn't made self-consistent. Fitted to the screening in the random-phase approximation on r²SCAN's bands, its inverse range is 1.53 Å⁻¹.", "The search can still miss a lower structure. In 91 settled defects of a random sample, twelve further random starting structures at each charge that they held lowered the least energy at some Fermi level by over 0.1 eV in 11, in r²SCAN's first supercell. The median of those falls was 0.4 eV (17% of the gap), and the largest 1.9 eV. Counting unstable charges too, 27 of 424 states fell by over 0.1 eV. This record's values include no such further random structures.", "To scale any error here, 0.1 eV is 1.1% of this crystal's gap in HSE06. The tests and other runs of ours that the methods' notes cite mostly used earlier builds of the programs."], "on r²SCAN": ["Aligned by the mean electrostatic potential, HSE06's valence-band top lies 1.13 eV below r²SCAN's, and its conduction-band bottom 0.29 eV above r²SCAN's, whose gap is 8.05 eV with the supercell's settings. Unless it is said below, a deep level stays put while those edges move, so its depth changes by that edge's shift.", "With r²SCAN, VASP also relaxed the states that are stable or nearly so in a larger supercell, of 192 atoms whose images lie 13.1 Å apart, and corrected them likewise. That changed their energies by +0.13 eV at +2, +0.01 eV at +1 and −0.01 eV at 0. The results include those changes, while the structures and the relaxation that follows a capture are the first cell's. Any other charge takes the change of the nearest one that was repeated. Counting from the valence-band top, the first cell alone gave (+2/0) at 6.60 eV. A still larger cell might move the formation energy by up to as much again, either way.", "The level (+2/0) takes more than one electron at once (negative U), and there the charge +1 lies 0.48 eV higher.", "At a charge of +2, it has 6 F at 1.71 Å, where Mg had 6 F at 1.99 Å. At a charge of 0, it has 6 F at 2.08 to 2.23 Å, where Mg had 6 F at 1.99 Å.", "Of that relaxation, 0.68 eV is the correction for the cell's size, mostly for the ions' polarisation beyond it. The motion and its forces are only those within the cell. By the forces that set off that motion, the phonons' mean energy is 47 meV, and so the Huang–Rhys factor is 66. The two states' parabolas cross 0.71 eV up, which is the classical barrier to capture without light. Any error in HSE06's gap passes into these energies. That isn't among the levels above, since the state at a charge of +1 misses being stable by 0.48 eV where it comes nearest. In that state, with one unpaired electron and 56% of the atoms' spin on one Si, it has 6 F at 1.72 to 2.17 Å, where Mg had 6 F at 1.99 Å. Stiff modes rule the phonons' mean energy, so the Huang–Rhys factor is a lower bound. The hole is taken from its band's edge, though by this method it first traps itself in this crystal, by 1.42 eV, which would lower the zero-phonon line by as much. In our tests of an earlier version of this method in GaN, emission peaks were 0.15 to 0.9 eV too low, or 4 to 26% of its gap.", "F₂ is taken as no richer than at 1000 K and 1 bar, and all else is at 0 K. With the Fermi level less than 4.59 eV above the valence-band top its energy is below zero, so it would form until it had pushed the Fermi level back.", "The size correction reaches 1.7 eV in the first supercell, so the energy at a charge of +2 is less sure. HSE06 often makes so wide a gap too narrow, by a few tenths of an eV or, in the widest, by over 2 eV, so levels may lie further from one edge or both than is given, and one just inside the true gap may be missed. The edges' error also passes into the formation energies of charged states, and of those with a shallow or localised carrier.", "The chemical potentials rest on energies at 0 K in r²SCAN, by our DFT code, of the elements, the host and any competing phases, each relaxed within its symmetry and searched for lower magnetic states in small cells. Those phases were picked from lists of known and predicted crystals by earlier calculations and learned potentials' estimates, so one may have been missed. Unmeasured cells that seem to be only the host with a little of the guest weren't counted.", "The potentials depend on a compound of which our lists have no measured structure. If it isn't really so stable, the defect would usually cost less."], "on HSE06": ["Our DFT code then relaxed the perfect cell and three of the defect's structures in HSE06, on the same lattice. The perfect cell's atoms hardly moved. The valence-band top and the gap of 9.47 eV are HSE06's by our DFT code for the crystal's own cell, whose atoms were relaxed likewise, but on a k-mesh and with its symmetry kept. That hardly changed the gap.", "At each structure's end our DFT code searched for a lower electronic state, with the net spin free. The atoms were held in that search, so it can miss a state that is lower only once they have moved. For the states that count it found none more than 0.03 eV lower.", "With r²SCAN, VASP also relaxed the states that are stable or nearly so in a larger supercell, of 192 atoms whose images lie 13.1 Å apart, and corrected them likewise. That changed their energies by +0.13 eV at +2, +0.01 eV at +1 and −0.01 eV at 0. HSE06 wasn't run in that cell, and its energies at those charges are given the same changes. Any other charge takes the change of the nearest one that was repeated.", "As the Fermi level rises through the gap, the defect's charge goes from +2 to 0. (+2/0) lies 6.69 eV above the valence-band top and 2.77 eV below the conduction-band bottom. It takes more than one electron at once (negative U), and there the charge +1 lies 0.68 eV higher. No negative state was found to be stable in the gap.", "Counting from the valence-band top, the study from r²SCAN's energies, in the same gap, has (+2/0) at 6.53 eV.", "At a charge of +2, it has 6 F at 1.70 Å, where Mg had 6 F at 1.99 Å. At a charge of 0, it has 6 F at 2.06 to 2.20 Å, where Mg had 6 F at 1.99 Å.", "The defect's own relaxation in HSE06 gained 0.01 eV at +2, 0.01 eV at +1 and 0.02 eV at 0.", "HSE06 often makes so wide a gap too narrow, by a few tenths of an eV or, in the widest, by over 2 eV, so levels may lie further from one edge or both than is given, and one just inside the true gap may be missed."], "on DD-RSH-CAM": ["Our DFT code then relaxed the perfect cell and three of the defect's structures in DD-RSH-CAM, on the same lattice. The perfect cell's atoms moved by up to 0.01 Å, which gained 0.03 eV, and the defect's structures were given the same moves beforehand. The valence-band top and the gap of 14.21 eV are DD-RSH-CAM's by our DFT code for the crystal's own cell, whose atoms were relaxed likewise, but on a k-mesh and with its symmetry kept. That widened the gap by 0.01 eV. DD-RSH-CAM's share of exact exchange falls from 100% at short range to 51% at long range, which is the inverse of the crystal's electronic permittivity, and is half way between at 0.3 Å.", "At each structure's end our DFT code searched for a lower electronic state, with the net spin free. The atoms were held in that search, so it can miss a state that is lower only once they have moved. For the states that count it found none more than 0.03 eV lower.", "With r²SCAN, VASP also relaxed the states that are stable or nearly so in a larger supercell, of 192 atoms whose images lie 13.1 Å apart, and corrected them likewise. That changed their energies by +0.13 eV at +2, +0.01 eV at +1 and −0.01 eV at 0. DD-RSH-CAM wasn't run in that cell, and its energies at those charges are given the same changes. Any other charge takes the change of the nearest one that was repeated.", "As the Fermi level rises through the gap, the defect's charge goes from +2 to 0. (+2/0) lies 10.46 eV above the valence-band top and 3.76 eV below the conduction-band bottom. It takes more than one electron at once (negative U), and there the charge +1 lies 0.70 eV higher. No negative state was found to be stable in the gap.", "Counting from the valence-band top, the study from r²SCAN's energies, in HSE06's gap of 9.5 eV, has (+2/0) at 6.53 eV. That puts (+2/0) 2.93 eV below HSE06's conduction-band bottom.", "At a charge of +2, it has 6 F at 1.68 Å, where Mg had 6 F at 1.99 Å. At a charge of 0, it has 6 F at 2.08 to 2.24 Å, where Mg had 6 F at 1.99 Å.", "The defect's own relaxation in DD-RSH-CAM gained 0.14 eV at +2, 0.16 eV at +1 and 0.02 eV at 0.", "In our tests on seven alkali halides, DD-RSH-CAM's gap was within 0.45 eV of the measured one in five, and 0.8 and 1.3 eV too wide in the two fluorides. So this gap may be too wide, and levels may lie nearer one edge or both than is given."]}, "run_times": ["HSE06 single point, with a search for lower states, in our DFT code (78 atoms): 225 s on 8 vCPUs (AMD EPYC).", "HSE06 relaxation, with a search for lower states, in our DFT code, 4 runs (78 atoms): 119 to 887 s each on 8 vCPUs (AMD EPYC, Intel Xeon).", "HSE06 band edges of the host in our DFT code (6 atoms): 5 s on 16 vCPUs (AMD EPYC).", "HSE06 relaxation of the host's own cell in our DFT code (6 atoms): 10 s on 8 vCPUs (AMD EPYC).", "HSE06 band edges of the host in our DFT code (6 atoms): 11 s on 8 vCPUs (AMD EPYC).", "DD-RSH-CAM single point, with a search for lower states, in our DFT code (78 atoms): 546 s on 8 vCPUs (AMD EPYC).", "DD-RSH-CAM relaxation, with a search for lower states, in our DFT code, 4 runs (78 atoms): 270 to 1,004 s each on 8 vCPUs (AMD EPYC).", "DD-RSH-CAM band edges of the host in our DFT code (6 atoms): 10 s on 16 vCPUs (AMD EPYC).", "DD-RSH-CAM relaxation of the host's own cell in our DFT code (6 atoms): 80 s on 8 vCPUs (Intel Xeon).", "DD-RSH-CAM band edges of the host in our DFT code (6 atoms): 14 s on 8 vCPUs (AMD EPYC).", "HSE06 single point of a reference in our DFT code, 2 runs (2 atoms): 11 to 24 s each on 8 vCPUs (AMD EPYC).", "r²SCAN single point, with a search for lower states, in our DFT code, 3 runs (78 atoms): 30 to 58 s each on 8 vCPUs (AMD EPYC).", "r²SCAN single point of a reference in our DFT code, 2 runs (2 atoms): 2 to 4 s each on 8 vCPUs (AMD EPYC).", "G₀W₀ of the host in our DFT code (6 atoms): 6 s on 16 vCPUs (AMD EPYC).", "G₀W₀ of a doped supercell in our DFT code, 2 runs (78 atoms): 94 to 148 s each on 16 vCPUs (AMD EPYC, Intel Xeon)."]}